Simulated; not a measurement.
{"formula": "BaCaTe4", "space_group": "P4/nbm", "property": "point defect", "of": {"defect": "As on Te's site"}, "method": {"name": "r²SCAN+rVV10 supercell at one k-point, searched from several starting structures in PBEsol, corrected for its size, and set against HSE06's band edges", "program": "VASP 6.6.1, with our DFT code for the band edges and the permittivity, and pydefect 0.10.1 for the correction", "known_error": "Twenty-four acceptors' levels were 0.26 eV from measured ones on average, and mostly too deep; formation energies were 0.5 eV off for Schottky and Frenkel pairs, nearly all in halides, and a like calculation of neutral oxygen vacancies was 0.8 eV off."}, "notes": ["Charges from +1 to −1 were calculated, in a supercell of 48 atoms whose images lie 13.0 Å apart. There, at one mean-value k-point, away from Γ, VASP relaxed nine defect structures with PBEsol, and then, with r²SCAN+rVV10, the best at each charge that the defect held. A relaxation stops, often at its first step in the second functional, once it is predicted to gain under 4 meV more in the first or 8 meV in the second, and that gain is counted. One that runs out of steps may have up to 50 meV left. The size correction (after Kumagai and Oba) uses a static permittivity of 10.6 to 14.0 by axis.", "Only the nearest neighbours are listed, so longer bonds may be left out."], "caution": "Some of these results are doubtful; see the notes after them.", "structure": {"origin_choice": 2, "cell": {"a": 7.005, "c": 8.461}, "sites": [["Ba", "2a", 0.25, 0.25, 0], ["Ca", "2b", 0.25, 0.25, 0.5], ["Te", "8m", 0.1091, 0.8909, 0.2734]], "relaxed_in": "r²SCAN+rVV10", "starting_structure": "a calculated one from the Alexandria database"}, "values": {"host_band_gap_eV": 0.85, "stable_charges": [0, -1], "transition_levels": [{"charges": "0/-1", "above_valence_band_eV": 0.03, "below_conduction_band_eV": 0.82, "kind": "shallow acceptor"}], "formation_energy_with_fermi_level_at_valence_band_top_eV": {"0": 1.19, "-1": 1.22}, "formation_energy_with_fermi_level_in_mid_gap_eV": 0.8, "growth_for_these_energies": {"favours_the_defect": "most", "chemical_potentials_from_elements_at_0_K_eV": {"As": 0.0, "Te": -0.04}, "in_equilibrium_with": ["the phases into which the crystal would decompose, in its place", "elemental As", "solid BaTe₃ from the Materials Project", "solid BaTe₂ from the Materials Project"]}}, "ground_state": {"method": "r²SCAN+rVV10", "program": "our DFT code", "energy_above_hull_meV_per_atom": 34, "magnetic_order": "none"}, "notes_on_the_results": {"notes": ["Aligned by the mean electrostatic potential, HSE06's valence-band top lies 0.20 eV below r²SCAN+rVV10's, and its conduction-band bottom 0.20 eV above r²SCAN+rVV10's, whose gap is 0.46 eV with the supercell's settings. These values leave out spin–orbit coupling, which narrows the ground state's gap by 0.05 eV. Unless it is said below, a deep level stays put while those edges move, so its depth changes by that edge's shift.", "The level (0/−1) is shallow: no deeper state of its hole was found by a search that began in PBEsol, and a hydrogen-like model with a calculated band mass of 0.36 free-electron masses binds it by roughly 0.03 eV.", "At a charge of −1, it has 1 Te at 2.68 Å and 2 Ca at 3.11 to 3.15 Å, where Te had 1 Te at 2.79 Å and 2 Ca at 3.31 Å.", "These energies put the crystal 34 meV per atom above its competing phases of other formulas, so it is taken as level with them, which narrows the chemical potentials' range or fixes them.", "With the Fermi level at the valence-band top, the formation energy is 1.89 eV at a charge of +1. By these runs that charge is never stable, and in a larger cell the defect may not keep it.", "The remaining notes are on the crystal's structure and ground state.", "In r²SCAN+rVV10, a gap as narrow as this crystal's is often half the real one, or less."]}, "run_times": {"this_property": ["Our DFT code, r²SCAN single point, 2 runs (12 atoms): 8 s (36 k-points) and 15 s (96 k-points) on 4 vCPUs.", "Our DFT code, r²SCAN single point with band energies, 3 runs (12 atoms): from 11 s (54 k-points, bands at 4 k-points) to 2.0 min (64 k-points, bands at 39 k-points) on 4 vCPUs, summing to 2.4 min.", "Our DFT code, HSE06 single point with band energies (12 atoms, 32 k-points, bands at 1 k-point): 91 s on 16 vCPUs (Intel Xeon 6975P-C).", "Our DFT code, r²SCAN DFPT Γ-point phonons, permittivity and Born charges with their ground state (12 atoms, 64 k-points, further k-points of its own for the field's response): 81 s on 16 vCPUs (AMD EPYC).", "pydefect, finite-size charge corrections, 8 runs: 2 to 3 s each on 4 vCPUs (AMD EPYC), summing to 19 s.", "Its runs, timed or not, include those on the perfect crystal, and any on an element, but not those behind its hull of competing phases."]}}